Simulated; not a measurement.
{"defect": "Sc in place of Hf", "place": "1.1 Å into the monoclinic HfO₂ from interface 2, monoclinic HfO₂(001) over amorphous SiO₂", "stack": "monoclinic HfO₂(001) on amorphous SiO₂", "series": ["an impurity on one Hf site of monoclinic HfO₂ (at atom Hf4) in a stack of monoclinic HfO₂(001) on amorphous SiO₂, by its element"], "model": "The clean cell has 267 atoms and is 11.5 × 11.6 Å in the plane. It repeats 13 Å of monoclinic HfO₂ and 14 Å of amorphous SiO₂, with no vacuum. The periodic stack has 13 Å of monoclinic HfO₂(001), at its own lattice, and 14 Å of amorphous SiO₂, with two abrupt interfaces and no hydrogen. The glass was melted and quenched between the crystal's faces, with springs to keep the crystal whole, on the learned potential NEP89, and then annealed on the learned potential PET-MAD, while a restraint kept the layers from polarising along the normal. This one was chosen from 8 that r²SCAN relaxed, by their energies, gaps, built-in fields and odd coordinations. r²SCAN aged it by keeping whichever of 377 local disturbances lowered it, and relaxed its atoms and its period. It is one model of many possible local structures.", "method": "Plane-wave PAW DFT in our DFT code, with waves that fade out about a cutoff of 510 eV and end at 561, the one k-point (¼, ¼, ¼) and 0.01 eV of Gaussian smearing. The meta-GGA r²SCAN and the screened hybrid HSE06 each relaxed all the atoms, at a fixed lattice. The learned potential PET-MAD, which knows no charge, relaxed 42 starts near this site and proposed 12 forms. Rough neutral single points, and then the relaxed states' orbitals, suggested which charges could be stable with the Fermi level between about -0.6 and 6.9 eV on HSE06's scale below. No charge past ±4 was tried, nor past ±2 in a cell that differs from the clean one only by an O atom or an added H. r²SCAN relaxed the likeliest forms, and some that were built by rule, with the charge +3, +2, +1, 0 or −1. In each charge that it held, it also relaxed any new form among the lowest two that another learned potential found from those forms and 32 or more distortions. That search had two rounds, whose starts and forms are counted together, repeats included. The second had more and other distortions, and handed up to twice as many forms to r²SCAN. HSE06 relaxed the lowest of them and further starts, with the charge +1, 0 or −1. Each charge's lowest state was then solved again, in every functional, with a free spin and a search for lower electronic states. A charge counts only if it stays at the defect. Its periodic images are removed by this study's own solution of Komsa and Pasquarello's model, with a Gaussian charge and a fitted dipole between layers of calculated permittivity, lined up at the far atoms. As a check, HSE06 relaxed each state again in a cell of twice the area, without that search. A layer's band edges are calculated apart, in the same functional on a k-mesh, and lined up by the potential at its inner atoms. They are the bulk material's, and lack a thin layer's confinement, though a monolayer's are those of the lone sheet. A crystal's have r²SCAN's shift from spin–orbit coupling, which nothing else has, and a glass's lie in the tails of its bands. No energy has vibrations or temperature.", "known_errors": "Against 10 measured levels of dangling bonds at Si and SiC under SiO₂, HSE06 was 0.58 eV off on average (28% of the gap). That failed our check, as it did no better between like cases than predicting no change. On Si its +1/0 levels were on average 0.31 eV too low (28%), and its 0/−1 levels 0.13 eV too high (12%). On SiC those of a C adatom over a second-layer C, which may not be the measured centre, were 2.01 eV too high (62%). Against 46 measured levels of main-group defects in bulk crystals, placed in the middle of such stacks' channels, HSE06 gave a value for 43, and was 0.13 eV off on average (7% of the gap). That missed our marks, but beat predicting no change between like cases. Against 24 measured levels of transition metals placed likewise, HSE06 was 0.18 eV off on average (13% of the gap). That passed our check. Against 9 measured levels in insulators, which are less surely assigned, HSE06 gave a value for 7, and was 0.54 eV off on average (8% of the insulator's calculated gap), mostly too low. That missed our marks, but beat predicting no change between like cases. Against 36 measured valence offsets at insulators, HSE06 was 0.73 eV off on average (36% of their size), mostly too low. That missed our marks, but beat predicting no change between like cases. HSE06's isotropic hyperfine couplings were a median of 22% from 9 measured ones. That missed our marks, but beat predicting no change between like cases. This stack's HSE06 barrier for holes from monoclinic HfO₂ into amorphous SiO₂, as a mean over its interfaces, is 0.44 eV (43%) under the median of 2 laboratories' measurements. A 4×4 k-mesh moved r²SCAN's formation energies of seven defects by up to 0.03 eV (about 1%) in a stack on Si that is 12 Å wide, and a Si vacancy's by 0.18 eV (about 5%) in one of 11 Å. The search for forms had one round unless the method says two, and it can miss a lower one, above all in a glass. After one round, a harder search put some charge over 0.1 eV lower in r²SCAN in 18 of 70 random defects, by 0.55 eV on average (19% of those formation energies) and up to 1.3. After two, a third round did so in 8 of 50 others, by 0.47 eV on average (23% of those formation energies) and up to 1.0. A state with fewer than two unpaired electrons had our DFT code's light search for lower electronic states, and its standard one lowered none of 180 such states. In 139 defects, VASP's r²SCAN levels on the same structures differed by 0.02 eV on average (0.8% of the first layer's HSE06 gap).", "notes": ["In HSE06's charge +1 the stack's own anions have bonded to each other (O137–O203), which takes two holes. A level that makes such a bond may be the stack's own, and the search reaches it beside only some defects."], "conventions": "Edges, levels and orbitals count from each functional's own valence edge of monoclinic HfO₂, where that layer comes nearest to the defect. A formation energy has the Fermi level there, and exchanges atoms with hcp Sc and hcp Hf. A solid element has its r²SCAN structure, a dense k-mesh, and no spin unless it's Cr, Mn, Fe, Co or Ni. A hybrid's energy for a metal is a doubtful zero, as the program often warned there of an unstable state, and its search lowered Co and Ni by 0.1 to 0.3 eV an atom. Atoms keep their numbers in the clean stack. The near atoms' places count from the defect's centre, with z across the layers. Each is at its periodic image nearest that, so a bond may cross the cell's edge. An IAO charge is an atom's charge in our DFT code's intrinsic atomic orbitals. A distortion includes any shift of whole layers against each other, which so small a cell can exaggerate.", "the_site_in_the_clean_stack_in_HSE06": {"atoms": [{"atom": "Hf4", "bonds_angstrom": ["O 1.932", "O 1.947", "O 2.048", "O 2.155", "O 2.272", "O 2.478", "O 2.699"], "iao_charge": 1.6}]}, "band_edges_eV": {"HSE06": {"monoclinic HfO₂": {"valence": 0.0, "conduction": 5.68}, "amorphous SiO₂": {"valence": -0.61, "conduction": 6.86}}, "HISS": {"monoclinic HfO₂": {"valence": 0.0, "conduction": 6.51}, "amorphous SiO₂": {"valence": -0.67, "conduction": 7.87}}, "TASK": {"monoclinic HfO₂": {"valence": 0.0, "conduction": 5.51}, "amorphous SiO₂": {"valence": -0.54, "conduction": 7.96}}, "r²SCAN": {"monoclinic HfO₂": {"valence": 0.0, "conduction": 4.58}, "amorphous SiO₂": {"valence": -0.5, "conduction": 5.86}}, "G₀W₀ from HSE06, in the bulk crystal, on HSE06's scale, with no like correction to the defect's levels": {"known_error": "G₀W₀'s edges aren't shown to be better than the hybrids'. It has no vertex terms or vibrations, its gap of Si is 1.41 eV, or 26% over the 1.12 measured at room temperature, and a start from r²SCAN made seven crystals' gaps 6 to 15% narrower.", "monoclinic HfO₂": {"valence": -0.84, "conduction": 5.76}}}, "lowest held charges as the Fermi level rises through the gap of monoclinic HfO₂": {"HSE06": ["+1", "−1"], "HISS": ["+1", "−1"], "TASK": ["+1", "0", "−1"], "r²SCAN": ["+1", "0", "−1"]}, "charge_transition_levels": [{"charges": "+1/0", "eV": {"HSE06": 1.28, "HISS": 1.88, "TASK": 0.23, "r²SCAN": 0.25}, "against monoclinic HfO₂": {"in the gap": ["HSE06", "HISS", "TASK", "r²SCAN"]}, "in_HSE06": {"both_charges_can_be_the_lowest": false, "mass_weighted_distortion_angstrom_root_u": 5.6, "note": "The two charges differ in their bonds, so the distortion and any relaxation energy include that rebonding, which may have a barrier.", "from the edges of monoclinic HfO₂, eV": {"over_valence": 1.28, "under_conduction": 4.4}, "from the edges of amorphous SiO₂, eV": {"over_valence": 1.89, "under_conduction": 5.59}, "at the fixed atoms of charge +1": {"vertical_level_eV": 5.73, "relaxation_energy_eV": 4.45}, "eV in a cell of twice the area": 1.25}}, {"charges": "+1/−1", "eV": {"HSE06": 1.28, "HISS": 1.8, "TASK": 0.36, "r²SCAN": 0.46}, "against monoclinic HfO₂": {"in the gap": ["HSE06", "HISS", "TASK", "r²SCAN"]}, "in_HSE06": {"both_charges_can_be_the_lowest": true, "mass_weighted_distortion_angstrom_root_u": 9.7, "note": "The two charges differ in their bonds, so the distortion and any relaxation energy include that rebonding, which may have a barrier.", "from the edges of monoclinic HfO₂, eV": {"over_valence": 1.28, "under_conduction": 4.41}, "from the edges of amorphous SiO₂, eV": {"over_valence": 1.89, "under_conduction": 5.59}, "eV in a cell of twice the area": 1.26}}, {"charges": "0/−1", "eV": {"HSE06": 1.28, "HISS": 1.72, "TASK": 0.5, "r²SCAN": 0.66}, "against monoclinic HfO₂": {"in the gap": ["HSE06", "HISS", "TASK", "r²SCAN"]}, "in_HSE06": {"both_charges_can_be_the_lowest": false, "mass_weighted_distortion_angstrom_root_u": 4.5, "note": "The two charges differ in their bonds, so the distortion and any relaxation energy include that rebonding, which may have a barrier.", "from the edges of monoclinic HfO₂, eV": {"over_valence": 1.28, "under_conduction": 4.41}, "from the edges of amorphous SiO₂, eV": {"over_valence": 1.88, "under_conduction": 5.59}, "at the fixed atoms of charge 0": {"vertical_level_eV": 3.14, "relaxation_energy_eV": 1.86}, "at the fixed atoms of charge −1": {"vertical_level_eV": 0.15, "relaxation_energy_eV": 1.12}, "eV in a cell of twice the area": 1.26}}], "U = E(q+1) + E(q−1) − 2E(q), in eV, by q": {"0": {"HSE06": 0.0, "HISS": -0.16, "TASK": 0.26, "r²SCAN": 0.41}}, "charge_states": [{"charge": "+1", "formation_energy_eV": {"HSE06": 1.43, "HISS": 1.05, "r²SCAN": 2.38}, "in_HSE06": {"net_spin_moment_mu_B": 0, "atoms": [{"atom": "Sc268", "bonds_angstrom": {"O131": 1.899, "O126": 2.039, "O120": 2.101, "O209": 2.172, "O203": 2.202, "O101": 2.636}, "iao_charge": 1.38}], "new_bonds_angstrom": {"O101–Sc268": 2.64, "O120–Sc268": 2.1, "O126–Sc268": 2.04, "O131–Sc268": 1.9, "O137–O203": 1.44, "O203–Sc268": 2.2, "O209–Sc268": 2.17}, "largest_move_of_a_host_atom_angstrom": {"within 5 Å": 0.85, "beyond": 0.32}, "localised_orbitals": [{"eV": 5.16, "spin": "both", "filling": 0.0, "share_on_the_near_atoms": 0.76, "largest_shares": {"O137": 0.33, "O203": 0.31, "Hf10": 0.06}}], "included_correction_for_periodic_images_eV": 0.08, "near_atoms_angstrom": {"Sc268": [0.11, 0.01, 0.13], "O131": [1.89, 0.16, -0.51], "O203": [-0.95, -0.8, -1.62], "O126": [0.08, -1.93, 0.74], "O209": [-0.62, 1.72, -1.0], "O120": [-0.36, 1.52, 1.51], "O101": [-1.98, -0.6, 1.61], "O137": [-2.27, -0.23, -1.46], "Si180": [-2.04, 1.47, -1.69], "O99": [2.16, 0.65, 2.28], "Hf7": [3.19, 1.09, 0.52], "Hf9": [-1.2, 3.22, 0.47], "Si188": [-0.65, -1.72, -3.04], "Hf14": [-1.01, -2.24, 2.57], "O125": [2.24, 2.85, 0.79], "Hf20": [-1.88, 1.05, 3.03], "O87": [0.68, -1.5, 3.41]}}, "change of HSE06's formation energy in a cell of twice the area, eV": 0.02, "higher_forms_without_the_electronic_search": {"HSE06": [{"eV_higher": 0.05, "net_spin_moment_mu_B": 0, "new_bonds_angstrom": {"Hf2–O131": 2.41, "O120–O209": 1.45, "O126–Sc268": 1.98, "O131–Sc268": 2.01, "O139–Si180": 1.72, "O203–Sc268": 1.86, "O209–Sc268": 2.1}, "broken_bonds_angstrom": {"Si180–O209": 3.25}}], "r²SCAN": [{"eV_higher": 0.06, "net_spin_moment_mu_B": 0, "new_bonds_angstrom": {"O120–O209": 1.5, "O126–Sc268": 2.02, "O131–Sc268": 1.98, "O137–Sc268": 2.67, "O139–Si180": 1.72, "O203–Sc268": 1.88, "O209–Sc268": 2.09}, "broken_bonds_angstrom": {"Si180–O209": 3.2}}, {"eV_higher": 0.3, "net_spin_moment_mu_B": 0, "new_bonds_angstrom": {"Hf8–O134": 2.81, "Hf8–O203": 2.43, "Hf18–O126": 2.39, "O101–Sc268": 2.21, "O120–Sc268": 2.14, "O126–O131": 1.47, "O126–Sc268": 2.14, "O131–Sc268": 2.09, "O137–Sc268": 2.25, "O203–Sc268": 2.08, "O209–Sc268": 2.07}, "broken_bonds_angstrom": {"Hf14–O126": 3.26}}]}}, {"charge": "0", "formation_energy_eV": {"HSE06": 2.71, "HISS": 2.93, "r²SCAN": 2.64}, "in_HSE06": {"net_spin_moment_mu_B": 1, "atoms": [{"atom": "Sc268", "bonds_angstrom": {"O131": 1.913, "O126": 2.061, "O203": 2.067, "O209": 2.156, "O120": 2.185, "O101": 2.69}, "iao_charge": 1.4}, {"atom": "O203", "bonds_angstrom": {"Si188": 1.622, "Sc268": 2.067}, "bond_angles_degrees": [153.7], "iao_charge": -0.66, "iao_charge_in_the_clean_stack": -0.83}, {"atom": "O137", "bonds_angstrom": {"Si180": 1.651, "Hf10": 2.196}, "bond_angles_degrees": [143.3], "iao_charge": -0.71, "iao_charge_in_the_clean_stack": -0.87}], "new_bonds_angstrom": {"O101–Sc268": 2.69, "O120–Sc268": 2.18, "O126–Sc268": 2.06, "O131–Sc268": 1.91, "O203–Sc268": 2.07, "O209–Sc268": 2.16}, "largest_move_of_a_host_atom_angstrom": {"within 5 Å": 0.41, "beyond": 0.13}, "hirshfeld_spins": {"O203": 0.49, "O137": 0.4}, "hyperfine_couplings_MHz": [{"atom": "O203", "isotope": "O-17", "isotropic": -101.2, "principal_values": [-272.6, -16.0, -14.9]}, {"atom": "O137", "isotope": "O-17", "isotropic": -98.7, "principal_values": [-243.3, -27.2, -25.5]}, {"atom": "Si188", "isotope": "Si-29", "isotropic": 12.4, "principal_values": [8.6, 13.8, 14.7]}, {"atom": "Sc268", "isotope": "Sc-45", "isotropic": -10.7, "principal_values": [-11.7, -10.8, -9.5]}], "localised_orbitals": [{"eV": 2.46, "spin": "down", "filling": 0.0, "share_on_the_near_atoms": 0.89, "largest_shares": {"O203": 0.46, "O137": 0.37}}], "included_correction_for_periodic_images_eV": 0.0, "near_atoms_angstrom": {"Sc268": [0.0, 0.0, 0.0], "O131": [1.85, 0.17, -0.46], "O126": [0.01, -1.93, 0.72], "O203": [-0.6, -0.67, -1.86], "O209": [-0.71, 1.78, -0.98], "O120": [-0.38, 1.53, 1.51], "O101": [-2.01, -0.58, 1.7], "O137": [-2.5, -0.15, -1.07], "Si180": [-2.16, 1.39, -1.58], "O99": [2.19, 0.7, 2.34], "Hf7": [3.15, 1.12, 0.54], "Hf9": [-1.24, 3.24, 0.46], "Hf14": [-1.02, -2.22, 2.57], "Si188": [-0.58, -1.7, -3.11], "O125": [2.2, 2.87, 0.78], "Hf20": [-1.89, 1.08, 3.03], "O87": [0.67, -1.47, 3.4], "Hf10": [-3.53, -1.3, 0.49]}}, "change of HSE06's formation energy in a cell of twice the area, eV": 0.0, "higher_forms_without_the_electronic_search": {"HSE06": [{"eV_higher": 0.06, "net_spin_moment_mu_B": 1, "new_bonds_angstrom": {"Hf2–O131": 2.75, "O120–Sc268": 2.46, "O126–Sc268": 2.06, "O131–Sc268": 2.04, "O137–Sc268": 2.77, "O203–Sc268": 1.9, "O209–Sc268": 2.16}}], "r²SCAN": [{"eV_higher": 0.06, "net_spin_moment_mu_B": 1, "new_bonds_angstrom": {"Hf2–O131": 2.76, "O120–Sc268": 2.44, "O126–Sc268": 2.06, "O131–Sc268": 2.05, "O137–Sc268": 2.74, "O203–Sc268": 1.9, "O209–Sc268": 2.16}}]}}, {"charge": "−1", "formation_energy_eV": {"HSE06": 3.98, "HISS": 4.65, "r²SCAN": 3.3}, "in_HSE06": {"net_spin_moment_mu_B": 0, "atoms": [{"atom": "Sc268", "bonds_angstrom": {"O203": 1.919, "O131": 1.934, "O126": 2.086, "O209": 2.136, "O120": 2.435, "O137": 2.72}, "iao_charge": 1.4}], "new_bonds_angstrom": {"O120–Sc268": 2.44, "O126–Sc268": 2.09, "O131–Sc268": 1.93, "O137–Sc268": 2.72, "O203–Sc268": 1.92, "O209–Sc268": 2.14}, "largest_move_of_a_host_atom_angstrom": {"within 5 Å": 0.2, "beyond": 0.07}, "included_correction_for_periodic_images_eV": 0.06, "near_atoms_angstrom": {"Sc268": [0.04, -0.06, -0.25], "O131": [1.95, 0.11, -0.43], "O126": [-0.04, -1.93, 0.68], "O203": [-0.27, -0.6, -2.06], "O209": [-0.77, 1.77, -0.97], "O120": [-0.41, 1.55, 1.52], "O137": [-2.59, -0.14, -0.95], "O101": [-2.07, -0.58, 1.77], "Si180": [-2.24, 1.33, -1.52], "O99": [2.19, 0.73, 2.38], "Hf7": [3.16, 1.15, 0.57], "Hf9": [-1.27, 3.22, 0.45], "Hf14": [-1.03, -2.2, 2.55], "Si188": [-0.49, -1.66, -3.17], "O125": [2.15, 2.88, 0.77], "Hf20": [-1.9, 1.09, 3.02], "O87": [0.65, -1.45, 3.4]}}, "change of HSE06's formation energy in a cell of twice the area, eV": -0.02, "higher_forms_without_the_electronic_search": {"r²SCAN": [{"eV_higher": 0.38, "net_spin_moment_mu_B": 0, "new_bonds_angstrom": {"O120–Sc268": 2.16, "O126–Sc268": 2.03, "O131–Sc268": 1.9, "Si180–O203": 1.7, "O203–Sc268": 2.33, "O209–Sc268": 2.16}, "broken_bonds_angstrom": {"Si180–O217": 2.71}}]}}], "to_add_to_HSE06's_formation_energies_eV": {"with Hf from monoclinic HfO₂ that is in equilibrium with the element O": -10.91}, "charges_tried_and_not_held": {"r²SCAN": {"+3": "the charge or a change of bonds went elsewhere in the stack", "+2": "a hole lay in the stack's own filled states, wholly or in part"}}, "agreement_of_the_functionals": {"formation_energies_of_one_sign": "3 of 3"}, "run_times": ["r²SCAN relaxation in our DFT code (267 atoms): 128 s on 16 vCPUs (AMD EPYC).", "search of the defect's forms with the learned potential PET-MAD, 2 runs (267 atoms): 172 to 264 s each on 16 vCPUs (AMD EPYC, Intel Xeon).", "r²SCAN single point with a search for lower states in our DFT code (267 atoms): 174 s on 32 vCPUs (AMD EPYC).", "r²SCAN rough single points on the proposed forms in our DFT code, 4 runs (267 atoms): 147 to 354 s each on 16 vCPUs (AMD EPYC 9755, Intel Xeon 6975P-C).", "r²SCAN relaxation in our DFT code, 21 runs (267 atoms): 14 to 56 s each on one H100.", "relaxations with a learned potential, and not DFT, 6 runs (267 atoms): 7 to 23 s each on one shared H100.", "r²SCAN single point with a search for lower states in our DFT code, 3 runs (267 atoms): 18 to 26 s each on one H100.", "HSE06 relaxation in our DFT code (267 atoms): 445 s on 32 vCPUs (AMD EPYC).", "HSE06 single point with a search for lower states in our DFT code (267 atoms): 61 s on one H200.", "HSE06 relaxation in our DFT code, 10 runs (267 to 534 atoms): 22 to 146 s each on one H100.", "HSE06 single point with a search for lower states in our DFT code, 6 runs (267 atoms): 61 to 196 s each on one H100.", "HISS single point with a search for lower states in our DFT code, 3 runs (267 atoms): 76 to 88 s each on one H100.", "HISS single point with a search for lower states in our DFT code (267 atoms): 89 s on one H200.", "TASK single point with a search for lower states in our DFT code, 3 runs (267 atoms): 18 to 22 s each on one H100.", "TASK single point with a search for lower states in our DFT code (267 atoms): 20 s on one H200."]}